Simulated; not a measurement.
{"formula": "AgBi2F8", "space_group": "C2/m", "property": "refractive index and optical absorption", "method": {"name": "r²SCAN by independent particles, moved to HSE06's gap, without excitons, local fields, phonons or spin–orbit coupling", "program": "dft", "known_error": "We have no test on magnets, and in our tests on 54 other crystals with direct gaps over 1.2 eV, it missed the refractive index measured below the gap by 3% on average."}, "notes": ["The onsets share the error of HSE06's gap. We have no test on such magnets, and in our tests on 44 magnetic insulators of 3d metals HSE06 missed the measured gap by 0.7 eV on average.", "The remaining notes are on the crystal's structure and ground state.", "r²SCAN can choose the wrong magnetic order, or give one to a crystal that really has none."], "caution": "Some of these results are doubtful; see the notes after them.", "structure": {"cell": {"a": 14.717, "b": 3.631, "c": 5.823, "beta": 108.34}, "sites": [["Ag", "2a", 0, 0, 0], ["Bi", "4i", 0.3238, 0, 0.3122], ["F", "4i", 0.0943, 0, 0.4738], ["F", "4i", 0.1776, 0, 0.9681], ["F", "4i", 0.2857, 0, 0.6688], ["F", "4i", 0.4677, 0, 0.1726]], "relaxed_in": "r²SCAN", "starting_structure": "a calculated one from the Alexandria database"}, "values": {"refractive_index_at_long_wavelengths": 1.99, "electronic_permittivity": 3.96, "refractive_index_at_589_nm": 2.09, "refractive_index_at_589_nm_by_polarisation": {"at 52° from a": 1.79, "at 33° from c": 2.04, "nearly perpendicular to the ac plane": 2.46}, "birefringence_at_long_wavelengths": 0.497, "birefringence_at_589_nm": 0.677, "abbe_number": null, "onset_of_direct_absorption_at_1_per_μm_eV": 1.92, "onset_above_band_gap_eV": 0.16, "onset_of_direct_absorption_at_10_per_μm_eV": 2.0, "direct_absorption_at_589_nm_per_μm": 18, "efficiency_of_an_ideal_solar_cell_0.5_μm_thick_by_direct_absorption_percent": 21.9}, "ground_state": {"method": "r²SCAN", "program": "dft", "energy_above_hull_meV_per_atom": 49, "magnetic_order": "antiferromagnetic"}, "notes_on_the_results": {"notes": ["Every transition is moved up by 1.23 eV, which makes the least direct gap 1.92 eV, as in HSE06. The band gap in HSE06 is 1.76 eV, and without phonons nothing is absorbed between the two.", "The transition across r²SCAN's least direct gap is forbidden or nearly so: its Kane energy 2|p|²/m is under 0.01 eV. No transition at that point up to 3.0 eV higher has a mean Kane energy of 1 eV. But absorption is strong just above that gap, so the transition across the least direct gap doesn't describe the edge.", "The polarisations' onsets lie close together: their spread, from where one reaches 1 per μm to where all do, is 0.04 eV.", "Up to 9 eV, the mean ε₂, smoothed, has 5 peaks, of which the lowest in energy and the most prominent are 2.6 at 2.1 eV, 2.8 at 2.5 eV, 1.5 at 4.1 eV and 5.1 at 7.9 eV.", "Light of 589 nm lies above the direct gap, so the index there is the real part of a complex one, which we haven't tested and which can change fast with the wavelength. The mean index doesn't rise from 656 nm to 486, where it is 2.47 and 2.01, so it has no Abbe number.", "Sunlight (AM1.5G) offers 20.8 mA/cm² above the band gap of 1.76 eV, of which a film 500 nm thick on a mirror, with no reflection at its front, absorbs 16.4 by direct transitions. With only the radiative loss of a perfect absorber with that gap, a film's efficiency would be 21.9%. That is as uncertain as the absorption near the edge.", "The shift exceeds the gap that it corrects, so the strength of the absorption near the edge is uncertain. Where that absorption is strong, the index is uncertain too, even at long wavelengths. In a magnet one shift for all transitions is crude, and those within an ion's own shell, which colour many such crystals, are missing. If p, d or f levels of Bi form a band edge, spin–orbit coupling mixes them, which can brighten a weak or forbidden transition, though not one that parity forbids.", "The remaining notes are on the crystal's structure and ground state.", "Without a U, the gap in r²SCAN of a compound with moments on an open d shell can be several times too narrow."]}, "run_times": {"this_property": ["HSE06 single point with band energies (22 atoms, 36 k-points, bands at 9 k-points, spin-polarised): 1.7 min on 16 vCPUs (AMD EPYC).", "r²SCAN single point with independent-particle optics, 2 runs (22 atoms, 144 k-points, spin-polarised): 77 s (1 k-point for the optics, 29 empty bands) and 29 min (65 empty bands) on 16 vCPUs (AMD EPYC).", "Together these used 8.4 vCPU-hours."]}}